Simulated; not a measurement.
{"material": "amorphous SiO₂/largely crystalline HfO₂ with an oxide layer of 50% Al and 50% Ce, at 10.9×10¹⁴ cations/cm²", "family": "thinner and thicker dipole layers between amorphous silica and largely crystalline hafnia", "design": {"dopant": "Al", "codopant": "Ce", "share": 50, "cations": 12}, "added_cations_1e14_per_cm2": {"Al": 5.44, "Ce": 5.44}, "method": "Learned potentials made this structure. NEP89 quenched the two films, and PET-MAD relaxed them, and then, with every mass set to 25 u, melted the middle of the stack at 5000 K, held it at 3200 K for 4.5 ps, cooled it to 1400 K in 9 ps and then to 100 K, and relaxed it. r²SCAN at 500 eV (PAW, Γ point, dipole correction) then relaxed it for up to 12 steps, towards 0.12 eV/Å. Atoms tagged 0 stayed where the potentials put them, and those tagged 2 moved as one body. The undoped stacks' and crystalline oxides' values were calculated beforehand in the DFT code, with the same PAW files. A threshold shift is the vacuum step of a blank, which is the same stack with a layer of HfO₂, less this stack's. The blank's layer has as many cations as this one. What HSE06 adds to the blank is taken from a blank with eight. No cell was tested for whether bonds still join the silica to the hafnia.", "check_against_measurements": "At this dose the method failed its check. With La, Al and Y, mean shifts from the blank were 0.37 V off, where predicting no shift gives 0.29, though the three came out in the measured order. From the stack with no layer, which wasn't the check's zero, they were 0.20 V off. The measured values were interpolated or scaled from other doses, and the other elements and quantities are unchecked at this one. Measured with Al alone, in other stacks: +40 mV for each 10¹⁴/cm² (Suarez-Segovia et al., IEEE Electron Device Letters), and +0.12 V for 0.56 nm of its oxide (Zheng et al., IEEE Transactions on Electron Devices, 2022). No measured shift was compared for Ce.", "limits": "There is no silicon channel, gate metal or fixed charge, and the layer was put at the interface by hand. The potentials have no explicit long-range electrostatics. PET-MAD's energies favour large dipoles more than r²SCAN's do, so it probably exaggerates differences between layers. The slab's free faces can set its gap. The melt's height is fixed by an assumed volume for each oxide, which the added thickness mostly repeats.", "note": "This is one small glass. Its step scatters from glass to glass by 0.6 to 1.2 V, depending on the layer, so only the mean of many is a prediction. A state's shares are as the DFT code divides it among the atoms, and another division would give other shares.", "zero_of_the_shifts": "The blank only adds HfO₂ to HfO₂, which should shift nothing, yet its vacuum step lies 0.41 ± 0.05 V from that of the stack with no layer, for an unknown cause. So the zero of these shifts is unsure by about that much, and those from the blank were mostly more negative than the measured ones.", "threshold_shift_of_all_cells_V": {"mean": -0.475, "standard_error": 0.065, "cells": 122, "mean_from_the_stack_with_no_layer": -0.058}, "r2SCAN": {"vacuum_step_hafnia_less_silica_eV": -0.119, "slab_gap_eV": 1.186, "highest_filled_state_shares": {"O": 0.94, "Si": 0.01, "Hf": 0.03, "Ce": 0.02, "Al": 0.0}, "lowest_empty_state_shares": {"O": 0.03, "Si": 0.0, "Hf": 0.0, "Ce": 0.97, "Al": 0.0}, "threshold_shift_V": -1.227, "largest_force_left_eV_per_angstrom": 0.732, "dopants": {"Al": {"effective_coordination_number": 4.36, "oxygen_bond_angstrom": 1.804, "share_of_its_oxygens_on_Si": 0.23, "share_of_its_oxygens_on_Hf": 0.58}, "Ce": {"effective_coordination_number": 4.6, "oxygen_bond_angstrom": 2.186, "share_of_its_oxygens_on_Si": 0.34, "share_of_its_oxygens_on_Hf": 0.59}}, "Si_O_Si_bridges": 40, "oxygens_on_one_Si": 16, "O_O_bonds": 0}, "HSE06_on_that_structure": {"vacuum_step_hafnia_less_silica_eV": -0.088, "slab_gap_eV": 2.768}, "structure_from_the_learned_potentials": {"cell_angstrom": [10.5, 10.5, 30.0], "elements": "O Si Si Si O O O Si O O O O O O O Si O O Si Si O O Si O O Si O O Si O Si O Si O Si O O O Si O O O O O Si Si O O O Si O O O O Si O O Si O O O O O Si O Si O Si Si Si O O O O Hf O O O Hf Hf O Hf O Hf Hf O O Hf O O O O Hf O O O O Hf Hf O O O Hf O O Hf O O O O Hf O Hf Hf O O Hf Hf Hf O O O O O O O O O Hf O O Hf Hf Hf Hf O O O O Hf O O O O O O Ce Ce O Al Al O O Ce O O Al Al O O O O Ce Al O O Ce Ce O O O Al O O O O O", "tags": "000101011001010100111011011100010111100000010000100101010111101011000101121212111112222212121112122222221121222112121211212212111121221211222111111111111111111111111111111111111", "positions_angstrom": [[7.743, 0.365, 5.473], [9.655, 6.299, 8.092], [7.18, 1.645, 6.348], [9.182, 6.781, 11.151], [1.966, 5.513, 5.675], [2.569, 3.852, 9.616], [10.245, 7.582, 7.307], [1.775, 9.355, 10.15], [0.151, 9.714, 10.011], [6.762, 8.245, 5.278], [7.498, 1.3, 7.926], [8.137, 7.96, 11.478], [8.402, 5.485, 7.441], [2.106, 5.638, 11.673], [0.429, 5.288, 8.013], [2.675, 9.945, 16.306], [3.124, 0.401, 6.699], [3.268, 7.054, 7.437], [1.598, 7.1, 12.075], [9.613, 1.113, 12.356], [6.627, 5.038, 9.997], [9.973, 4.476, 5.722], [5.366, 5.688, 10.818], [5.679, 6.581, 12.075], [5.882, 6.712, 7.266], [9.884, 3.878, 17.038], [10.495, 7.253, 11.976], [7.358, 10.101, 9.978], [1.796, 0.036, 7.569], [5.55, 1.588, 6.149], [4.544, 6.226, 8.024], [4.016, 0.077, 12.979], [3.195, 3.532, 8.116], [9.34, 6.827, 9.538], [2.916, 7.43, 14.79], [8.445, 10.489, 12.272], [1.857, 7.75, 13.551], [1.057, 1.199, 8.464], [6.973, 10.341, 8.475], [4.412, 6.795, 5.139], [4.245, 4.676, 7.642], [9.366, 8.758, 5.287], [4.045, 2.17, 8.224], [4.437, 4.444, 11.276], [7.913, 9.271, 5.868], [8.308, 4.665, 6.044], [7.144, 5.593, 5.24], [2.264, 9.379, 8.615], [7.179, 2.759, 11.703], [2.872, 6.86, 5.86], [5.365, 10.351, 8.117], [4.603, 6.507, 9.605], [7.734, 9.245, 7.516], [2.056, 0.418, 10.74], [6.051, 6.814, 5.654], [0.367, 0.299, 12.923], [7.751, 3.126, 6.018], [7.473, 9.456, 11.471], [1.773, 10.222, 14.974], [8.974, 5.206, 11.428], [4.27, 10.381, 16.45], [1.903, 3.441, 7.104], [8.972, 2.565, 16.882], [0.908, 4.65, 6.581], [9.284, 2.396, 13.225], [2.843, 4.224, 11.214], [0.64, 10.018, 6.598], [0.274, 8.526, 6.107], [4.538, 0.976, 7.267], [0.605, 0.812, 9.985], [1.712, 7.989, 5.469], [5.509, 6.252, 16.368], [8.811, 4.257, 20.896], [2.195, 5.812, 23.04], [10.208, 2.524, 20.663], [10.168, 2.317, 22.833], [6.094, 0.482, 21.103], [2.196, 9.313, 23.042], [4.65, 2.24, 20.715], [4.615, 9.19, 20.718], [3.235, 9.059, 19.266], [10.108, 5.891, 20.595], [1.226, 2.219, 19.388], [3.661, 9.311, 24.44], [6.326, 0.568, 23.338], [7.441, 2.32, 23.041], [4.913, 5.818, 22.856], [6.326, 7.566, 23.338], [2.36, 3.129, 12.283], [4.956, 0.565, 24.813], [6.037, 4.051, 21.186], [7.772, 4.068, 24.857], [7.412, 7.674, 19.533], [8.993, 6.44, 18.878], [8.455, 9.543, 19.56], [7.438, 9.318, 23.043], [8.794, 7.492, 21.064], [3.661, 2.311, 24.44], [8.918, 2.316, 24.421], [10.21, 7.567, 24.788], [7.77, 0.569, 24.856], [10.167, 5.816, 22.833], [3.66, 5.812, 24.438], [4.913, 9.317, 22.857], [0.839, 7.562, 21.269], [2.066, 0.325, 19.397], [2.513, 7.561, 24.856], [3.499, 7.392, 21.008], [2.513, 4.062, 24.856], [4.957, 7.563, 24.813], [1.081, 0.562, 23.321], [0.913, 3.881, 16.465], [2.772, 4.014, 15.401], [1.081, 4.061, 23.318], [3.498, 0.516, 20.953], [2.513, 0.561, 24.861], [4.755, 5.754, 20.712], [8.918, 5.815, 24.42], [4.71, 1.93, 17.034], [0.853, 4.2, 21.145], [10.212, 4.063, 24.789], [6.05, 7.539, 21.146], [10.209, 0.566, 24.788], [4.957, 4.065, 24.814], [6.239, 5.825, 19.13], [4.914, 2.318, 22.857], [3.372, 2.063, 15.465], [8.55, 1.798, 19.784], [10.004, 9.176, 20.79], [7.48, 4.781, 13.766], [2.196, 2.31, 23.042], [6.279, 4.626, 15.252], [1.081, 7.563, 23.318], [8.917, 9.316, 24.421], [7.061, 0.488, 19.246], [7.44, 5.817, 23.041], [3.785, 5.848, 18.885], [3.562, 3.948, 20.612], [7.771, 7.566, 24.855], [6.326, 4.067, 23.339], [10.166, 9.316, 22.833], [5.932, 9.197, 19.093], [0.514, 0.547, 21.126], [7.552, 7.825, 17.391], [2.535, 5.943, 15.165], [6.062, 9.308, 12.134], [2.079, 4.224, 18.934], [2.596, 1.114, 13.291], [10.014, 7.784, 16.052], [5.744, 7.936, 13.137], [4.999, 5.271, 17.738], [2.272, 8.124, 10.993], [4.563, 4.257, 14.512], [10.15, 9.286, 14.689], [0.84, 9.086, 19.377], [8.912, 5.123, 16.559], [2.09, 7.727, 19.851], [7.906, 1.496, 16.021], [2.814, 8.291, 16.19], [1.241, 6.216, 19.267], [1.808, 0.112, 17.45], [6.066, 3.806, 17.207], [8.123, 3.667, 10.256], [7.701, 3.107, 13.385], [10.047, 4.025, 18.699], [4.38, 7.828, 14.254], [7.572, 3.917, 19.242], [5.83, 8.502, 16.248], [8.838, 0.129, 15.403], [3.685, 1.71, 18.697], [6.66, 0.842, 17.176], [9.003, 6.802, 17.105], [6.026, 2.297, 19.236], [10.003, 1.701, 10.77], [3.645, 4.025, 17.182], [6.864, 8.203, 14.55], [6.948, 2.489, 14.894]]}, "structure_after_r2SCAN": {"cell_angstrom": [10.5, 10.5, 30.0], "elements": "O Si Si Si O O O Si O O O O O O O Si O O Si Si O O Si O O Si O O Si O Si O Si O Si O O O Si O O O O O Si Si O O O Si O O O O Si O O Si O O O O O Si O Si O Si Si Si O O O O Hf O O O Hf Hf O Hf O Hf Hf O O Hf O O O O Hf O O O O Hf Hf O O O Hf O O Hf O O O O Hf O Hf Hf O O Hf Hf Hf O O O O O O O O O Hf O O Hf Hf Hf Hf O O O O Hf O O O O O O Ce Ce O Al Al O O Ce O O Al Al O O O O Ce Al O O Ce Ce O O O Al O O O O O", "tags": "000101011001010100111011011100010111100000010000100101010111101011000101121212111112222212121112122222221121222112121211212212111121221211222111111111111111111111111111111111111", "positions_angstrom": [[7.743, 0.365, 5.473], [9.655, 6.299, 8.092], [7.18, 1.645, 6.348], [9.053, 6.81, 11.177], [1.966, 5.513, 5.675], [2.6, 3.793, 9.629], [10.245, 7.582, 7.307], [1.732, 9.235, 10.131], [0.136, 9.685, 9.988], [6.762, 8.245, 5.278], [7.498, 1.3, 7.926], [8.012, 7.991, 11.424], [8.402, 5.485, 7.441], [1.797, 5.407, 11.627], [0.429, 5.288, 8.013], [2.446, 9.478, 16.285], [3.124, 0.401, 6.699], [3.268, 7.054, 7.437], [1.446, 6.91, 12.04], [9.736, 1.114, 12.363], [6.503, 5.108, 10.177], [9.973, 4.476, 5.722], [5.213, 5.844, 10.903], [5.459, 6.932, 11.996], [5.882, 6.712, 7.266], [9.673, 3.539, 16.972], [10.366, 7.281, 11.993], [7.379, 10.131, 9.969], [1.796, 0.036, 7.569], [5.55, 1.588, 6.149], [4.544, 6.226, 8.024], [3.692, -1.045, 12.951], [3.195, 3.532, 8.116], [9.308, 6.711, 9.567], [2.75, 6.945, 14.805], [8.61, 10.436, 12.241], [1.764, 7.376, 13.555], [1.057, 1.199, 8.464], [6.973, 10.341, 8.475], [4.412, 6.795, 5.139], [4.245, 4.676, 7.642], [9.366, 8.758, 5.287], [4.045, 2.17, 8.224], [4.292, 4.617, 11.416], [7.913, 9.271, 5.868], [8.308, 4.665, 6.044], [7.144, 5.593, 5.24], [2.264, 9.379, 8.615], [7.166, 2.568, 11.623], [2.872, 6.86, 5.86], [5.365, 10.351, 8.117], [4.52, 6.537, 9.582], [7.734, 9.245, 7.516], [2.099, 0.274, 10.735], [6.051, 6.814, 5.654], [0.503, 0.332, 12.934], [7.751, 3.126, 6.018], [7.474, 9.533, 11.486], [1.75, 9.848, 14.853], [8.806, 5.265, 11.563], [3.996, 9.976, 16.531], [1.903, 3.441, 7.104], [8.597, 2.317, 16.894], [0.908, 4.65, 6.581], [9.29, 2.384, 13.204], [2.77, 4.102, 11.26], [0.64, 10.018, 6.598], [0.274, 8.526, 6.107], [4.538, 0.976, 7.267], [0.656, 0.769, 9.994], [1.712, 7.989, 5.469], [5.275, 5.745, 16.324], [8.505, 3.634, 20.747], [1.896, 5.162, 22.916], [9.878, 1.89, 20.589], [9.869, 1.666, 22.71], [5.802, -0.136, 20.962], [1.897, 8.662, 22.919], [4.325, 1.644, 20.619], [4.334, 8.576, 20.587], [2.952, 8.471, 19.14], [9.86, 5.253, 20.41], [0.775, 1.581, 19.222], [3.363, 8.661, 24.317], [6.027, -0.082, 23.215], [7.142, 1.669, 22.917], [4.614, 5.167, 22.733], [6.027, 6.916, 23.215], [2.416, 2.872, 12.24], [4.658, -0.085, 24.689], [5.751, 3.38, 21.026], [7.473, 3.418, 24.734], [7.18, 7.072, 19.39], [8.953, 6.173, 18.707], [8.153, 8.967, 19.526], [7.14, 8.668, 22.92], [8.485, 6.813, 20.966], [3.362, 1.66, 24.317], [8.619, 1.666, 24.298], [9.912, 6.916, 24.664], [7.471, -0.081, 24.732], [9.868, 5.165, 22.71], [3.361, 5.161, 24.315], [4.614, 8.666, 22.734], [0.558, 6.911, 21.134], [1.708, -0.27, 19.316], [2.214, 6.91, 24.733], [3.23, 6.784, 20.887], [2.215, 3.411, 24.733], [4.658, 6.912, 24.69], [0.783, -0.089, 23.198], [0.695, 3.312, 16.412], [2.499, 3.526, 15.264], [0.782, 3.411, 23.195], [3.189, -0.089, 20.813], [2.214, -0.089, 24.738], [4.518, 5.155, 20.61], [8.619, 5.165, 24.297], [4.441, 1.483, 17.048], [0.555, 3.528, 21.025], [9.913, 3.413, 24.666], [5.773, 6.936, 21.004], [9.91, -0.084, 24.665], [4.658, 3.415, 24.691], [6.083, 5.219, 19.013], [4.615, 1.668, 22.734], [3.274, 1.595, 15.253], [8.222, 1.217, 19.628], [9.714, 8.493, 20.68], [7.18, 4.504, 13.683], [1.897, 1.66, 22.919], [5.958, 4.195, 15.119], [0.782, 6.912, 23.195], [8.618, 8.666, 24.297], [6.771, -0.132, 19.114], [7.141, 5.166, 22.918], [3.596, 5.2, 18.806], [3.257, 3.358, 20.584], [7.472, 6.916, 24.732], [6.027, 3.417, 23.216], [9.868, 8.666, 22.71], [5.652, 8.59, 18.919], [0.2, -0.1, 21.006], [7.334, 7.332, 17.243], [2.276, 5.477, 15.177], [6.072, 9.606, 12.18], [1.846, 3.542, 18.857], [2.799, 0.644, 13.181], [9.801, 7.587, 15.889], [5.255, 8.286, 13.095], [4.789, 4.712, 17.644], [2.123, 7.937, 10.94], [4.268, 3.848, 14.359], [10.107, 9.118, 14.592], [0.563, 8.462, 19.265], [8.909, 4.841, 16.365], [1.828, 7.117, 19.735], [7.693, 1.152, 15.945], [2.604, 7.837, 16.183], [1.085, 5.561, 19.18], [1.45, -0.413, 17.352], [5.82, 3.268, 17.077], [8.024, 3.765, 10.333], [7.629, 2.877, 13.344], [9.799, 3.672, 18.629], [4.242, 7.274, 14.328], [7.277, 3.241, 19.105], [5.526, 8.066, 16.265], [8.842, -0.006, 15.282], [3.247, 1.323, 18.634], [6.501, 0.354, 17.04], [8.888, 6.497, 16.945], [5.627, 1.629, 19.042], [10.111, 1.701, 10.792], [3.402, 3.473, 17.037], [6.398, 8.454, 14.548], [6.82, 2.142, 14.745]]}, "run_times": ["melt and quench of 2 cells with the learned potential PET-MAD, 64 runs (177 atoms): 2,208 to 4,843 s each on 4 vCPUs (AMD EPYC, Intel Xeon).", "r²SCAN relaxation, 127 runs (177 atoms): 506 to 12,526 s each on 16 vCPUs (AMD EPYC, Intel Xeon).", "HSE06 single point, 4 runs (177 atoms): 598 to 713 s each on 16 vCPUs (AMD EPYC).", "r²SCAN relaxation, with no result as it passed its time limit: 21,604 s on 16 vCPUs (AMD EPYC)."]}